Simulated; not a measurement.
{"material": "amorphous Si₃₉Ti₃₁Nb₃₀ oxide", "nominal_atomic_percent": {"Nb": 9.52, "O": 68.25, "Si": 12.38, "Ti": 9.84}, "how_its_cells_were_made": "The learned potential PET-MAD-S 1.6 cooled 6 melts of about 103 atoms (starting temperature 3700 to 4300 K) at 81 to 95 K/ps, with its pressure corrected to DFT's, to 45% of their starting temperature, and then to 300 K in a few ps. VASP, in r²SCAN+rVV10 without spin, then relaxed each glass's atoms and volume at 0 K. Springs kept the hot anions from pairing. So fast a quench leaves more disorder than a real glass has, and the composition may really crystallise or unmix.", "cell": "Number 3 of 6. One cell's values scatter about the glass's.", "atoms_in_the_cell": {"Nb": 10, "O": 71, "Si": 13, "Ti": 10}, "structure": {"method": "A learned potential's quench, last relaxed in r²SCAN+rVV10 by our DFT code.", "cubic_cell_side_angstrom": 11.55, "positions_angstrom": {"Nb": [[10.19, 6.5, 10.74], [10.52, 7.89, 3.44], [8.22, 3.95, 0.5], [3.39, 7.02, 7.99], [2.33, 1.48, 0.1], [7.17, 2.16, 8.45], [2.28, 5.0, 5.97], [8.96, 11.25, 2.99], [1.69, 2.81, 3.21], [5.68, 1.51, 2.36]], "O": [[7.47, 5.47, 1.42], [4.0, 4.53, 5.14], [9.83, 7.13, 4.99], [7.63, 5.91, 4.11], [0.4, 11.26, 4.54], [0.53, 3.66, 1.97], [5.66, 2.36, 9.83], [2.98, 0.18, 10.42], [10.13, 0.65, 2.02], [9.67, 2.53, 0.22], [10.92, 1.39, 6.26], [8.08, 10.04, 1.68], [5.58, 10.38, 6.21], [9.07, 7.58, 2.32], [0.49, 6.88, 10.73], [8.38, 1.64, 9.75], [7.22, 6.91, 8.82], [9.09, 3.51, 2.45], [0.56, 1.53, 11.16], [1.46, 4.72, 4.2], [2.77, 10.3, 4.47], [6.62, 8.58, 11.23], [3.65, 11.32, 7.82], [9.94, 5.18, 0.38], [5.09, 4.97, 10.93], [8.42, 1.81, 7.0], [2.1, 1.38, 2.06], [5.53, 2.91, 3.62], [8.94, 0.35, 4.81], [0.69, 8.7, 3.96], [4.76, 0.05, 3.25], [2.89, 6.16, 10.01], [6.56, 2.94, 0.92], [0.1, 6.66, 2.42], [6.98, 3.93, 8.0], [4.62, 7.74, 6.75], [2.05, 1.78, 8.55], [9.51, 10.95, 7.25], [2.95, 6.86, 2.9], [1.98, 8.23, 8.44], [6.04, 0.82, 7.75], [10.18, 11.21, 9.84], [8.39, 5.72, 6.64], [11.31, 2.15, 3.74], [7.37, 8.01, 5.63], [9.78, 5.82, 9.06], [4.27, 7.22, 0.49], [9.17, 7.94, 11.29], [1.27, 10.8, 8.68], [2.01, 5.4, 0.72], [4.53, 1.5, 0.86], [4.83, 7.32, 9.4], [5.64, 9.88, 8.77], [3.31, 3.82, 2.69], [8.35, 9.42, 9.05], [10.8, 2.41, 8.87], [10.94, 9.08, 8.43], [3.43, 5.21, 7.66], [9.91, 9.71, 3.49], [7.93, 4.46, 10.36], [0.94, 4.41, 9.92], [1.81, 1.95, 4.96], [1.01, 4.03, 7.0], [3.67, 9.47, 2.01], [5.32, 5.5, 3.01], [3.07, 3.04, 11.07], [4.93, 8.92, 4.0], [6.4, 7.62, 2.27], [7.33, 0.79, 2.52], [1.1, 9.56, 6.39], [2.12, 6.77, 6.22]], "Si": [[0.92, 9.38, 7.98], [9.72, 10.17, 8.66], [1.54, 5.64, 10.77], [9.4, 0.73, 6.34], [6.83, 6.1, 2.73], [4.56, 4.23, 3.67], [0.31, 1.25, 4.98], [8.29, 6.67, 5.38], [2.51, 0.25, 8.85], [3.99, 10.19, 3.44], [5.23, 11.0, 7.69], [1.24, 9.91, 4.84], [4.4, 6.38, 10.68]], "Ti": [[5.03, 3.11, 11.22], [10.2, 1.43, 10.26], [1.58, 5.72, 2.47], [4.35, 7.76, 2.18], [8.05, 5.43, 8.43], [5.7, 8.7, 5.67], [7.87, 8.41, 1.06], [6.76, 8.6, 9.47], [10.44, 2.6, 1.99], [0.85, 3.15, 8.59]]}}, "density": {"method": "The volume that VASP's r²SCAN+rVV10 gave after the learned potential's quench.", "known_error": "It was 4% from the measured density (root mean square) in 45 oxide glasses and dense films.", "g_per_cm3": 3.13}, "thermal_conductivity": {"method": "Calculated by the harmonic theory of Allen and Feldman, in r²SCAN+rVV10 without spin, by our plane-wave PAW DFT code. That relaxed the cell's atoms again at its volume, to 0.003 eV/Å, and found its force constants by perturbation theory, at 500 eV and Γ. They were interpolated to 4×4×4 wavevectors, with the long-ranged forces of the Born charges. A mode's diffusivity sums its couplings to the others by the heat flux, and we gave that sum's delta function a Gaussian's standard deviation of 1.2 meV, which is four spacings of the lower half of the modes. The modes have Bose–Einstein statistics, and the structure is frozen at every temperature. Anharmonicity, the long free paths of sound waves, any electrons' heat and a film's interfaces are left out.", "known_error": "It usually reads low, and it failed its check on films. For about 55 bulk oxide glasses at room temperature, it gave a median 0.8 of the measured value, and 0.65 to 1.1 for eight in ten. About a quarter of those were measured as diffusivities, which we multiplied by our own heat capacities. For 19 oxide and nitride films the median was 0.8 too, but that range was 0.5 to 1.6, and it predicted the changes between one laboratory's films no better than assuming none. In–Zn and In–Ga–Zn oxides read 0.45 to 0.75, and no oxide of Hf or Zr could be checked. Other temperatures are nearly unchecked, and the cold values can be much lower still, as Si₃N₄'s was at 100 K.", "at_300_k_w_per_m_k": 0.853, "along_x_y_and_z_at_300_k_w_per_m_k": [0.85, 0.91, 0.798], "by_temperature_w_per_m_k": {"100 K": 0.473, "150 K": 0.623, "200 K": 0.724, "250 K": 0.797, "300 K": 0.853, "400 K": 0.929, "500 K": 0.977, "600 K": 1.01}}, "dielectric_response": {"method": "Perturbation theory in r²SCAN+rVV10 by our DFT code, on a shifted 2×2×2 mesh, with the ions' part from the harmonic modes at Γ. One soft mode can dominate that part in a cell.", "known_error": "These weren't themselves checked against measurements. In 356 oxide cells both constants were a median 2% above those of a method in VASP, whose static constant erred by about 25% against measured oxides. That one was 1.6 to 1.8 times too high for five of nine films with much La or Zr, and only 0.4 to 0.6 of the four highest measured constants, those of Nb₂O₅, SrTa₂O₆, LaLuO₃ and a bismuth borate.", "electronic_dielectric_constant": 3.37, "static_dielectric_constant": 10.8, "mean_born_charges_e": {"Nb": 5.48, "O": -2.13, "Si": 3.87, "Ti": 4.6}}, "run_times": ["r²SCAN+rVV10 relaxation, perturbation theory with a field and Allen–Feldman sums in our DFT code (104 atoms): 548 s on 16 vCPUs (AMD EPYC)."]}